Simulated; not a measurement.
{"formula": "La6P2Te3S", "space_group": "C2/m", "property": "plasma frequency and Fermi velocity", "method": {"name": "r²SCAN+rVV10", "program": "The DFT code and BoltzTraP2 26.3.1", "known_error": "In our tests on 28 metals, its plasma frequencies missed the measured ones by 13% in the median and were mostly too high, most of all in the magnets Fe and FeSn, at 1.7 and 2.6 times the measured."}, "notes": ["BoltzTraP2 interpolated the bands from 3554 irreducible k-points. The sums over the Fermi surface are at 300 K, without spin–orbit coupling. The plasma frequency is Drude's, unscreened. All electrons are taken to have one mean free path λ, which isn't calculated. Correlations that make electrons heavier are left out."], "structure": {"cell": {"a": 19.37, "b": 4.34, "c": 8.921, "beta": 105.58}, "sites": [["La", "4i", 0.1597, 0, 0.6036], ["La", "4i", 0.1744, 0, 0.0643], ["La", "4i", 0.4916, 0, 0.268], ["P", "4i", 0.3337, 0, 0.1677], ["Te", "2a", 0, 0, 0], ["Te", "4i", 0.3336, 0, 0.6662], ["S", "2c", 0, 0, 0.5]], "relaxed_in": "r²SCAN+rVV10", "starting_structure": "a calculated one from the Alexandria database"}, "values": {"plasma_frequency_eV": 2.85, "rms_fermi_velocity_1e5_m_per_s": 4.69, "resistivity_times_mean_free_path_1e-16_ohm_m2": 29.9, "lowest_plasma_frequency_eV": 2.21, "highest_plasma_frequency_eV": 3.2, "resistivity_times_mean_free_path_along_best_axis_1e-16_ohm_m2": 25.0, "resistivity_times_mean_free_path_along_worst_axis_1e-16_ohm_m2": 45.4}, "ground_state": {"method": "r²SCAN+rVV10", "program": "dft", "energy_above_hull_meV_per_atom": 1, "magnetic_order": "none"}, "notes_on_the_results": {"notes": ["The plasma frequency is 3.20 eV at 22° from [101], 3.03 along b and 2.21 at 20° from [10−1], with a root mean square of 2.85. On their own k-mesh, these sums have 0.43 states per eV and atom at the Fermi level.", "The resistivity times λ is 25.0 × 10⁻¹⁶ Ω m² at 21° from [101], 26.1 along b and 45.4 at 21° from [10−1], with a harmonic mean of 29.9."]}, "run_times": {"this_property": ["r²SCAN+rVV10 single point with band energies, 11 runs (12 atoms, 135 k-points): from 20 s (bands at 168 k-points) to 94 s (bands at 1,185 k-points) on 16 vCPUs (AMD EPYC), summing to 8.8 min.", "BoltzTraP2, band interpolation and Boltzmann transport, 4 runs (12 atoms, 5 bands): from 3 s (69 irreducible k-points) to 8 s (1,171 irreducible k-points) on 4 vCPUs (AMD EPYC), summing to 17 s.", "BoltzTraP2, band interpolation and Boltzmann transport (12 atoms, 5 bands, 3,554 irreducible k-points): 33 s on 32 vCPUs (AMD EPYC).", "Together these used 2.6 vCPU-hours."]}}